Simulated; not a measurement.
{"formula": "Li2ZrTeO6", "space_group": "R3", "property": "Seebeck coefficient against doping and temperature", "of": {"carriers": "holes"}, "method": {"name": "Boltzmann equation at a constant relaxation time, on r²SCAN's bands with spin–orbit coupling", "program": "The DFT code and BoltzTraP2 26.3.1", "known_error": "In our only tests with gaps over 1 eV in r²SCAN, on three oxides and TiCoSb, whose gaps reach 2.2 eV, it fell short of all 14 measured coefficients, typically by a third."}, "notes": ["BoltzTraP2 interpolated the bands from 317 k-points that symmetry leaves distinct, and misses further points near the edges by about 1 meV.", "Each mass is that of one parabolic band with as many holes and the same conductivity or Seebeck coefficient.", "The values without an axis are for grains of all orientations side by side.", "While one sign of carrier conducts, the coefficient depends on how the relaxation time changes with energy, and not on its length. The second set of values has scattering in proportion to the density of states, which in doped crystals missed measurements by more, nearly always falling short, and sometimes had the wrong sign.", "Doping only moves the Fermi level in the static crystal's bands, which is crude at 10²¹ per cm³. Phonon drag and polarons are left out, and whether the crystal can be so doped or so heated isn't calculated.", "The remaining notes are on the crystal's structure and ground state.", "The gap in r²SCAN is typically 20 to 30% too narrow, by our tests."], "caution": "Some of these results are doubtful; see the notes after them.", "values": {"net_doping_per_cm3": [1e+18, 1e+19, 1e+20, 1e+21], "seebeck_coefficient_microvolt_per_K": {"300 K": [777, 578, 380, 188], "600 K": [857, 659, 461, 265], "900 K": [901, 702, 504, 307]}, "seebeck_coefficient_with_scattering_by_density_of_states_microvolt_per_K": {"300 K": [731, 533, 335, 142], "600 K": [814, 616, 418, 223], "900 K": [870, 672, 474, 279]}, "seebeck_coefficient_by_axis_microvolt_per_K": {"a": {"300 K": [780, 582, 384, 190], "600 K": [862, 664, 466, 270], "900 K": [905, 707, 508, 311]}, "c": {"300 K": [773, 574, 376, 184], "600 K": [851, 653, 455, 259], "900 K": [895, 697, 498, 301]}}, "conductivity_over_relaxation_time_1e18_per_ohm_m_s": {"300 K": [0.0077, 0.077, 0.77, 7.1], "600 K": [0.0052, 0.052, 0.52, 4.9], "900 K": [0.004, 0.04, 0.4, 3.9]}, "conductivity_over_relaxation_time_by_axis_1e18_per_ohm_m_s": {"a": {"300 K": [0.0064, 0.064, 0.64, 5.9], "600 K": [0.0045, 0.045, 0.44, 4.2], "900 K": [0.0035, 0.035, 0.35, 3.4]}, "c": {"300 K": [0.01, 0.1, 1.0, 9.4], "600 K": [0.0067, 0.067, 0.67, 6.3], "900 K": [0.005, 0.05, 0.5, 4.9]}}, "fermi_level_below_the_valence_band_top_eV": {"300 K": [-0.18, -0.12, -0.06, 0.01], "600 K": [-0.41, -0.3, -0.18, -0.05], "900 K": [-0.67, -0.49, -0.31, -0.13]}, "conductivity_mass_in_electron_masses": {"300 K": [3.6, 3.6, 3.7, 4.0], "600 K": [5.4, 5.4, 5.4, 5.7], "900 K": [7.0, 7.0, 7.0, 7.2]}, "seebeck_mass_in_electron_masses": {"300 K": [9.0, 9.0, 8.9, 8.6], "600 K": [8.4, 8.4, 8.4, 8.3], "900 K": [7.8, 7.8, 7.8, 7.7]}, "highest_power_factor_over_relaxation_time_1e10_W_per_m_K2_s": {"300 K": 25, "600 K": 35, "900 K": 37}, "doping_at_that_power_factor_per_cm3": {"300 K": 1e+21, "600 K": 1e+21, "900 K": 1e+21}, "seebeck_coefficient_at_that_power_factor_microvolt_per_K": {"300 K": 188, "600 K": 265, "900 K": 307}, "gap_of_these_bands_eV": 3.75}, "structure": {"cell": {"a": 5.167, "c": 13.898}, "sites": [["Li", "3a", 0, 0, 0], ["Li", "3a", 0, 0, 0.5111], ["Zr", "3a", 0, 0, 0.7254], ["Te", "3a", 0, 0, 0.2211], ["O", "9b", 0.0359, 0.7083, 0.2951], ["O", "9b", 0.048, 0.3608, 0.8025]], "relaxed_in": "r²SCAN", "starting_structure": "a measured one from the Crystallography Open Database"}, "ground_state": {"method": "r²SCAN", "program": "dft", "energy_above_hull_meV_per_atom": 0, "magnetic_order": "none"}, "notes_on_the_results": {"notes": ["The bands have a gap of 3.75 eV, against a gap of 3.74 eV without spin–orbit coupling.", "Within 0.3 eV of their top, the valence bands have maxima at the zone-boundary point k = (0.5, 0, 0.5) (3 valleys), at the zone-boundary point k = (0, 0, 1.5) (one valley, in one spin–orbit branch, 0.11 eV lower) and at the zone-boundary point k = (0.5, 0, 0.5) (3 valleys, 0.23 eV lower). Here k is in the reciprocal axes of the conventional cell. Valleys with a barrier of under 15 meV between them count as one. Where the coupling parts the spins, a valley that is named for a point may lie beside it.", "The highest power factor is sought among the dopings of 10¹⁷ to 10²¹ per cm³ that give the coefficient the carriers' own sign, and leave the Fermi level within 0.5 eV of the gap. At 300, 600 and 900 K it is still rising at one of those limits.", "The remaining notes are on the crystal's structure and ground state.", "The crystal's relaxation moved far from the starting structure."]}, "run_times": {"this_property": ["r²SCAN+SOC single point with band energies, 3 runs (10 atoms, 98 k-points): from 10 s (bands at 60 k-points) to 25 s (bands at 234 k-points) on 16 vCPUs (AMD EPYC), summing to 45 s.", "BoltzTraP2, band interpolation and Boltzmann transport (10 atoms, 18 bands, 317 irreducible k-points): 13 s on 4 vCPUs (Intel Xeon).", "BoltzTraP2, band interpolation and search for valleys (10 atoms, 18 bands, 317 irreducible k-points): 5 s on 4 vCPUs (Intel Xeon).", "Together these used 13 vCPU-minutes."]}}